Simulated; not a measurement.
{"formula": "Cu(SCN)2", "space_group": "P-1", "property": "infrared spectrum", "method": {"name": "r²SCAN+rVV10, from the harmonic vibrations at Γ and the Born charges, with those charges from Berry phases, and with the electronic permittivity in HSE06", "program": "dft", "known_error": "In our tests of r²SCAN on 200 measured infrared and Raman lines of 41 crystals, half of the frequencies were within 1.6% and nine in ten within 7%, soft ones worst, but no intensity was compared with a measurement; none of those tests was on a magnet."}, "notes": ["In our tests HSE06's electronic permittivity was 5% below the measured one in MnO, and 7 to 25% below PBEsol+U's in four oxides.", "By symmetry, the optical modes are 9Ag, seen in Raman spectra alone; and 9Au, seen in infrared spectra alone.", "Only a few kinds of bond are examined in naming a mode's motion, so it may also stretch others.", "The lines are at their harmonic, transverse frequencies. Stability away from Γ wasn't calculated. Intensities are areas, averaged over directions and for a mole of the formula as it's written. A relative one has the largest as 100, and is null where symmetry forbids the line. Only the main shares of the kinetic energy are given.", "The remaining notes are on the crystal's structure and ground state.", "Without a U, the gap in r²SCAN+rVV10 of a compound with moments on an open d shell can be several times too narrow.", "r²SCAN+rVV10 can choose the wrong magnetic order, or give one to a crystal that really has none."], "structure": {"cell": {"a": 3.829, "b": 5.47, "c": 6.006, "alpha": 79.43, "beta": 85.27, "gamma": 71.05}, "sites": [["Cu", "1a", 0, 0, 0], ["C", "2i", 0.2268, 0.513, 0.7868], ["N", "2i", 0.1621, 0.7196, 0.8379], ["S", "2i", 0.3232, 0.2249, 0.7145]], "relaxed_in": "r²SCAN+rVV10", "starting_structure": "a measured one from the Crystallography Open Database"}, "values": {"infrared_active_lines": 9, "strongest_line_cm-1": 2159, "its_intensity_km_per_mol": 2973, "total_intensity_km_per_mol": 3354, "highest_polar_longitudinal_frequency_cm-1": 2204, "lines": [{"frequency_cm-1": 68, "symmetry": "Au", "relative_intensity": 1, "raman_active": false, "kinetic_energy": "Cu 50%, S 48%"}, {"frequency_cm-1": 90, "symmetry": "Ag", "relative_intensity": null, "raman_active": true, "kinetic_energy": "S 93%", "motion": "shifts SCN groups"}, {"frequency_cm-1": 152, "symmetry": "Ag", "relative_intensity": null, "raman_active": true, "kinetic_energy": "N 79%, C 17%", "motion": "turns SCN groups"}, {"frequency_cm-1": 171, "symmetry": "Au", "relative_intensity": 2, "raman_active": false, "kinetic_energy": "N 57%, Cu 21%", "motion": "turns SCN groups"}, {"frequency_cm-1": 172, "symmetry": "Ag", "relative_intensity": null, "raman_active": true, "kinetic_energy": "S 84%", "motion": "shifts SCN groups"}, {"frequency_cm-1": 176, "symmetry": "Ag", "relative_intensity": null, "raman_active": true, "kinetic_energy": "S 46%, N 45%"}, {"frequency_cm-1": 186, "symmetry": "Au", "relative_intensity": 5, "raman_active": false, "kinetic_energy": "Cu 58%, N 19%"}, {"frequency_cm-1": 252, "symmetry": "Au", "relative_intensity": 0, "raman_active": false, "kinetic_energy": "S 50%, N 41%", "motion": "turns SCN groups"}, {"frequency_cm-1": 275, "symmetry": "Ag", "relative_intensity": null, "raman_active": true, "kinetic_energy": "N 47%, C 27%, S 25%", "motion": "shifts SCN groups"}, {"frequency_cm-1": 350, "symmetry": "Au", "relative_intensity": 3, "raman_active": false, "kinetic_energy": "Cu 51%, S 25%, C 22%"}, {"frequency_cm-1": 434, "symmetry": "Au", "relative_intensity": 0, "raman_active": false, "kinetic_energy": "C 74%, N 21%", "motion": "bends SCN groups"}, {"frequency_cm-1": 435, "symmetry": "Ag", "relative_intensity": null, "raman_active": true, "kinetic_energy": "C 76%, N 19%", "motion": "bends SCN groups"}, {"frequency_cm-1": 477, "symmetry": "Au", "relative_intensity": 0, "raman_active": false, "kinetic_energy": "C 54%, N 30%", "motion": "bends SCN groups"}, {"frequency_cm-1": 482, "symmetry": "Ag", "relative_intensity": null, "raman_active": true, "kinetic_energy": "C 70%, N 22%", "motion": "bends SCN groups"}, {"frequency_cm-1": 845, "symmetry": "Au", "relative_intensity": 2, "raman_active": false, "kinetic_energy": "N 40%, S 33%, C 24%", "motion": "stretches C–S"}, {"frequency_cm-1": 849, "symmetry": "Ag", "relative_intensity": null, "raman_active": true, "kinetic_energy": "N 41%, S 35%, C 25%", "motion": "stretches C–S"}, {"frequency_cm-1": 2156, "symmetry": "Ag", "relative_intensity": null, "raman_active": true, "kinetic_energy": "C 59%, N 41%", "motion": "stretches C–N"}, {"frequency_cm-1": 2159, "symmetry": "Au", "relative_intensity": 100, "raman_active": false, "kinetic_energy": "C 59%, N 41%", "motion": "stretches C–N"}]}, "ground_state": {"method": "r²SCAN+rVV10", "program": "dft", "energy_above_hull_meV_per_atom": 341, "magnetic_order": "antiferromagnetic"}, "notes_on_the_results": {"notes": ["The Born charges, as means over directions and each element's atoms, are 1.68 for Cu, 1.08 for C, −1.16 for N and −0.77 for S. A line's dipole needn't follow from the mean Born charges, since their principal values run from 0.69 to 2.70 for Cu, from −0.17 to 3.32 for C, from −2.76 to −0.20 for N and from −1.76 to −0.11 for S."]}, "run_times": {"this_property": ["r²SCAN+rVV10 finite-difference Γ-point phonons with their ground state (14 atoms, 112 k-points, spin-polarised): 77 min on 16 vCPUs (AMD EPYC).", "r²SCAN+rVV10 single point with Berry-phase polarisation, 22 runs (14 atoms, 210 k-points, spin-polarised): 78 s to 3.2 min each on 16 vCPUs, summing to 46 min.", "HSE06 single point (14 atoms, 36 k-points, spin-polarised): 34 s on 16 vCPUs (AMD EPYC).", "HSE06 DFPT permittivity and Born charges with their ground state (14 atoms, 36 k-points, 4×4×4 k-mesh for the field's response in a reduced basis, 144-point k-mesh for the sum of the electric susceptibility, 12-point k-mesh for the exact exchange in that response, spin-polarised): 38 min on 32 vCPUs (AMD EPYC).", "Together these used 53 vCPU-hours."]}}